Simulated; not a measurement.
{"formula": "ScHf2Si2", "space_group": "P4/mbm", "property": "optical response and colour of a metal", "method": {"name": "r²SCAN", "program": "dft", "known_error": "In our tests on 21 metals, its reflectance near 633 nm missed the measured one by 4 percentage points in the median, but by 19 to 28 in copper, TiN and AuAl₂, and in an earlier test by 38 in VN."}, "notes": ["The spectrum is that of independent particles, without local fields or spin–orbit coupling. The free electrons' damping isn't calculated, but taken as 0.1 eV. The transitions between bands are smeared by 0.1 eV, and their lifetimes, which would smooth peaks and dips, are left out.", "A reflectance is a flat surface's at normal incidence, and the colour is that of its mirror reflection in daylight. They and ε are means over polarisations. The film is free-standing and has that mean ε, and the sunlight is AM1.5G. The sphere is far smaller than the wavelength, and a value for a range is a mean over photon energy. The dip is the lowest clear local minimum from 390 to 750 nm, and its place is only rough.", "These are the figures of the magnetic order that is given, and can change much with that order. The plasma energy and colour can be far off if the moments are false.", "The lowest plasmon is taken as the first energy at which ε₁ rises through zero with an ε₂ under 2, or under 5 if that zero is sharp. The strongest peak of energy loss can lie far higher. Over 8 eV ε₁ often grazes zero, so the plasmon can be many eV wide, and another zero could have counted. Its energy hasn't been tested against measurement."], "caution": "The crystal's structure or ground state is in some doubt; see the notes after the results.", "structure": {"cell": {"a": 7.018, "c": 3.695}, "sites": [["Sc", "2a", 0, 0, 0], ["Hf", "4h", 0.1709, 0.6709, 0.5], ["Si", "4g", 0.3759, 0.8759, 0]], "relaxed_in": "r²SCAN", "starting_structure": "a calculated one from the Alexandria database"}, "values": {"unscreened_plasma_energy_of_free_electrons_eV": 2.84, "least_unscreened_plasma_energy_over_polarisations_eV": 2.78, "polarisation_of_plasmon_and_onset": "none, as they are those of the mean ε", "lowest_plasmon_eV": 17.67, "interband_onset_eV": null, "reflectance_percent": {"450 nm": 44, "550 nm": 51, "633 nm": 49, "650 nm": 48}, "permittivity_at_633_nm": {"ε1": 9.2, "ε2": 18}, "dip_in_reflectance": {"wavelength_nm": 660, "reflectance_percent": 47}, "interband_ε2": {"0.5 eV": 44, "0.75 eV": 36, "1 eV": 32, "1.25 eV": 27, "1.5 eV": 20, "2 eV": 20, "3 eV": 14, "5 eV": 10}, "colour_CIELAB": {"L*": 76, "a*": -1, "b*": 6, "C*": 6}, "sunlight_absorbed_by_an_opaque_piece_percent": 48, "daylight_through_a_10_nm_film_percent": 24, "width_of_hyperbolic_range_eV": 0.0, "absorption_of_a_small_sphere_in_water_um2_per_um3": {"400 to 700 nm": 14, "700 to 1350 nm": 5.3}, "mean_interband_ε2_from_800_to_2500_nm": 31}, "ground_state": {"method": "r²SCAN", "program": "dft", "energy_above_hull_meV_per_atom": 54, "magnetic_order": "ferromagnetic", "kind_of_order_is_decided_in_this_method": false}, "notes_on_the_results": {"notes": ["The free electrons' plasma energy is 2.84 eV (2.8 across c and 3.0 along c). The mean ε₁ first rises through zero at 0.55 eV, but with an ε₂ of 45 that is too damped to count as a plasmon. The lowest zero that is sharp, or has little loss, is the plasmon at 17.67 eV.", "Up to 8 eV, the mean ε₂ of the transitions between bands has a local peak of 21 at 2.1 eV. It is already over 1 at 0.3 eV, the lowest energy that is looked at, so no onset is given. A clear window, in which it stays under 1 just above the plasmon, is looked for only where the plasmon lies under 5 eV.", "At 633 nm, depending on the polarisation, it reflects 48% across c and 50% along c, a contrast of 3 points by the unrounded values.", "The absorption of a small sphere of it in water has no strong, clear peak between 0.5 and 5 eV, but rises to 42 μm² per μm³ by 5 eV. The sphere's plasmon needs ε₁ near −3.5 and a small ε₂.", "From 5.26 eV to 6.45 eV, ε₁ is negative for one polarisation and positive for another, and that is the widest of several such stretches. But to count as hyperbolic it has to be larger in size than ε₂ in both, and no such range is 0.05 eV wide. Within that stretch it comes nearest at 6.28 eV, where ε is 0.83 + 9.3i across c and −1.8 + 7.9i along c.", "The remaining notes are on the crystal's structure and ground state.", "The magnetic order is undecided, since a rougher run with opposed spins, which are slight within the atomic spheres, ended near or below parallel spins and wasn't followed up. DFT often gives a metal weak moments that the real one lacks, so this one's may not be real."]}, "run_times": {"this_property": ["r²SCAN single point with independent-particle optics (10 atoms, 450 k-points, 225-point k-mesh for the optics, 158 bands, k·p interpolation between the k-points, spin-polarised): 2.4 min on 4 vCPUs (AMD EPYC)."]}}